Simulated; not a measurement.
{"formula": "CaAl2O4", "space_group": "P2_1/m", "property": "phonon spectrum", "method": {"name": "harmonic phonons by finite displacements in r²SCAN", "program": "The DFT code for the forces and phonopy 4.13 for the interpolation, with our own scripts for the force constants and sums", "known_error": "In our tests of r²SCAN on insulators without moments, the highest optical frequency at Γ, without any longitudinal shift, was typically 1.3% from the measured one (91 crystals) and the entropy at 298 K 1.2% (62), with nine in ten within about 6 and 4%, but one soft polar mode was 30% too low."}, "notes": ["The force constants are from frozen waves at 10 distinct wavevectors, on a superlattice that is at least 13 Å across.", "The LO–TO splitting is from Born charges and ε∞ found by perturbation theory with r²SCAN.", "The optical frequencies at Γ are without the shift of the longitudinal modes.", "The sums over the modes are given whether or not the crystal survives to each temperature, and leave out anharmonicity and thermal expansion.", "An instability between the calculated wavevectors could be missed, as could a weak one to a uniform strain.", "The Debye temperature is that of a Debye spectrum with the same mean frequency, and can lie far from the usual one, which rests on the sound waves.", "The dispersion's lines are in the reciprocal axes of the conventional cell, and run from Γ up to the wave that doubles the primitive cell. A point with * is interpolated, which is least sure for the lowest branches, and can make a real mode imaginary. At ζ = 0 the longitudinal modes have their shift for that direction.", "Wavevectors q are in the reciprocal axes of the conventional cell.", "The remaining notes are on the crystal's structure and ground state.", "The gap in r²SCAN is typically 20 to 30% too narrow, by our tests."], "structure": {"cell": {"a": 5.559, "b": 3.761, "c": 7.052, "beta": 101.4}, "sites": [["Ca", "2e", 0.2313, 0.25, 0.4282], ["Al", "2e", 0.3464, 0.25, 0.8712], ["Al", "2e", 0.8442, 0.25, 0.8877], ["O", "2e", 0.0424, 0.25, 0.6969], ["O", "2e", 0.1433, 0.25, 0.0746], ["O", "2e", 0.5568, 0.25, 0.6934], ["O", "2e", 0.6421, 0.25, 0.0715]], "relaxed_in": "r²SCAN", "starting_structure": "a calculated one from the Materials Project"}, "values": {"has_imaginary_modes": false, "highest_frequency_cm-1": 843, "optical_frequencies_at_gamma_cm-1": [157, 199, 205, 246, 254, 272, 307, 317, 322, 332, 337, 342, 350, 354, 387, 402, 406, 423, 435, 450, 455, 476, 482, 486, 519, 530, 544, 556, 570, 582, 635, 636, 638, 646, 664, 674, 707, 718, 756], "highest_longitudinal_frequency_at_gamma_cm-1": 843, "frequencies_at_zone_boundary_cm-1": {"q = (0, 0, 1/2)": [76, 86, 120, 157, 190, 221, 249, 249, 265, 273, 303, 325, 332, 338, 347, 347, 348, 391, 408, 412, 445, 449, 452, 464, 480, 481, 490, 519, 528, 543, 578, 580, 623, 636, 637, 638, 649, 668, 674, 732, 756, 841], "q = (1/2, 0, 0)": [142, 143, 155, 171, 214, 215, 223, 252, 298, 303, 309, 318, 321, 321, 372, 377, 397, 408, 410, 420, 429, 438, 458, 474, 477, 487, 523, 530, 531, 538, 558, 571, 586, 604, 631, 645, 657, 671, 713, 731, 773, 774], "q = (1/2, 0, 1/2)": [157, 167, 175, 195, 205, 213, 229, 252, 256, 274, 302, 317, 322, 329, 377, 384, 405, 406, 420, 423, 433, 436, 461, 475, 475, 487, 524, 525, 531, 549, 556, 571, 592, 598, 620, 641, 679, 703, 713, 731, 740, 746], "q = (1/2, 1/2, 1/2)": [166, 166, 215, 215, 234, 234, 286, 286, 302, 302, 344, 344, 357, 357, 370, 370, 384, 384, 435, 435, 454, 454, 466, 466, 481, 481, 528, 528, 549, 549, 583, 583, 590, 590, 610, 610, 622, 622, 742, 742, 759, 759], "q = (1/2, 1/2, 0)": [167, 167, 225, 225, 244, 244, 270, 270, 301, 301, 347, 347, 356, 356, 374, 374, 386, 386, 436, 436, 457, 457, 463, 463, 481, 481, 527, 527, 548, 548, 566, 566, 586, 586, 614, 614, 629, 629, 744, 744, 760, 760], "q = (0, 1/2, 1/2)": [183, 183, 191, 191, 223, 223, 240, 240, 303, 303, 322, 322, 369, 369, 378, 378, 405, 405, 414, 414, 429, 429, 446, 446, 472, 472, 504, 504, 546, 546, 575, 575, 598, 598, 627, 627, 675, 675, 716, 716, 776, 776], "q = (0, 1/2, 0)": [191, 191, 221, 221, 227, 227, 241, 241, 276, 276, 318, 318, 363, 363, 376, 376, 400, 400, 416, 416, 427, 427, 445, 445, 473, 473, 503, 503, 574, 574, 577, 577, 603, 603, 628, 628, 657, 657, 715, 715, 774, 774]}, "dispersion_cm-1": {"(ζ, 0, 0)": {"ζ = 0": [0, 0, 0, 171, 199, 205, 246, 254, 272, 307, 321, 322, 332, 337, 342, 350, 354, 389, 402, 406, 423, 436, 450, 455, 476, 486, 519, 530, 544, 552, 568, 582, 635, 636, 638, 644, 664, 674, 706, 718, 756, 806], "ζ = 1/4*": [73, 89, 147, 196, 197, 204, 227, 251, 288, 293, 314, 314, 320, 329, 351, 372, 382, 398, 406, 412, 442, 444, 449, 457, 472, 496, 520, 524, 536, 549, 565, 585, 593, 610, 635, 643, 677, 683, 702, 733, 748, 798], "ζ = 1/2": [142, 143, 155, 171, 214, 215, 223, 252, 298, 303, 309, 318, 321, 321, 372, 377, 397, 408, 410, 420, 429, 438, 458, 474, 477, 487, 523, 530, 531, 538, 558, 571, 586, 604, 631, 645, 657, 671, 713, 731, 773, 774]}, "(0, ζ, 0)": {"ζ = 0": [0, 0, 0, 157, 205, 218, 246, 254, 272, 307, 317, 323, 332, 337, 347, 350, 354, 387, 406, 423, 435, 439, 450, 455, 476, 482, 486, 530, 544, 556, 570, 582, 632, 635, 636, 647, 664, 674, 707, 718, 756, 790], "ζ = 1/4*": [110, 121, 182, 183, 219, 223, 244, 259, 263, 290, 323, 329, 346, 358, 359, 368, 374, 391, 409, 412, 427, 437, 450, 451, 487, 488, 503, 525, 561, 568, 571, 584, 596, 604, 622, 632, 649, 675, 708, 709, 754, 816], "ζ = 1/2": [191, 191, 221, 221, 227, 227, 241, 241, 276, 276, 318, 318, 363, 363, 376, 376, 400, 400, 416, 416, 427, 427, 445, 445, 473, 473, 503, 503, 574, 574, 577, 577, 603, 603, 628, 628, 657, 657, 715, 715, 774, 774]}, "(0, 0, ζ)": {"ζ = 0": [0, 0, 0, 157, 199, 205, 246, 254, 272, 307, 322, 324, 337, 342, 350, 354, 387, 390, 402, 406, 423, 436, 450, 455, 476, 482, 486, 519, 530, 544, 570, 582, 635, 636, 638, 646, 647, 674, 674, 718, 756, 843], "ζ = 1/4*": [47, 55, 112, 141, 177, 217, 248, 259, 270, 305, 313, 323, 336, 342, 342, 348, 350, 389, 405, 417, 440, 449, 450, 453, 476, 482, 488, 519, 529, 543, 569, 587, 629, 636, 638, 639, 649, 665, 677, 726, 756, 842], "ζ = 1/2": [76, 86, 120, 157, 190, 221, 249, 249, 265, 273, 303, 325, 332, 338, 347, 347, 348, 391, 408, 412, 445, 449, 452, 464, 480, 481, 490, 519, 528, 543, 578, 580, 623, 636, 637, 638, 649, 668, 674, 732, 756, 841]}}, "density_of_states": {"bin_width_cm-1": 50, "percent_of_modes": [0, 1, 2, 6, 8, 7, 8, 11, 9, 11, 8, 9, 8, 3, 5, 4, 1]}, "mean_frequency_cm-1": 445, "mean_frequency_by_element_cm-1": {"Ca": 238, "Al": 440, "O": 498}, "debye_temperature_of_the_mean_frequency_K": 853, "widest_gap_cm-1": 0, "zero_point_energy_meV_per_atom": 82.7, "vibrational_free_energy_meV_per_atom": {"50 K": 83, "100 K": 82, "200 K": 78, "298 K": 68, "600 K": 4, "1000 K": -134}, "vibrational_entropy_J_per_K_mol_atoms": {"50 K": 0.2, "100 K": 1.6, "200 K": 7.0, "298 K": 12.8, "600 K": 26.9, "1000 K": 38.9}, "isochoric_heat_capacity_J_per_K_mol_atoms": {"50 K": 0.7, "100 K": 4.0, "200 K": 12.0, "298 K": 17.1, "600 K": 22.5, "1000 K": 24.0}, "isochoric_specific_heat_at_298_K_J_per_g_K": 0.756, "mean_on_site_force_constant_N_per_m": {"Ca": 153, "Al": 348, "O": 257}, "rms_displacement_along_one_axis_at_298_K_Å": {"Ca": 0.07, "Al": 0.056, "O": 0.063}, "rms_displacement_along_one_axis_at_0_K_Å": {"Ca": 0.045, "Al": 0.041, "O": 0.049}, "rms_displacement_by_axis_at_298_K_Å": {"Ca": {"a": 0.075, "b": 0.071, "c": 0.063}, "Al": {"a": 0.053, "b": 0.058, "c": 0.058}, "O": {"a": 0.06, "b": 0.066, "c": 0.063}}}, "measured": ["Measured on CaAl2O4 (P21/c): heat capacity 120.6 J/(mol K) (298 K).", "Measured on CaAl2O4 (P21/c): heat capacity 120.8 J/(mol K), or 17.26 J/(K·mol of atoms) (298.15 K).", "Measured on CaAl2O4 (P21/c): heat capacity 120.8 J/(mol K) (298.15 K).", "Measured on CaAl2O4 (P21/c): standard entropy 114 J/(mol K), or 16.3 J/(K·mol of atoms) (298 K).", "Measured on CaAl2O4 (P21/c): standard entropy 114 J/(mol K) (298 K).", "Measured on CaAl2O4 (P21/c): standard entropy 114.2 J/(mol K) (298.15 K)."], "ground_state": {"method": "r²SCAN", "program": "dft", "energy_above_hull_meV_per_atom": 0, "magnetic_order": "none"}, "notes_on_the_results": {"notes": ["The zone's boundary is listed only where a wave doubles the cell. The softest mode there has 50% of its kinetic energy on O and 50% on Al, and moves the atoms mostly along a.", "The spectrum has no gap wider than 6 cm⁻¹."]}, "run_times": {"this_property": ["r²SCAN single point, 120 runs: from 6 s (14 atoms, 64 k-points) to 72 s (28 atoms, 32 k-points) on 4 vCPUs, summing to 52 min.", "r²SCAN single point, 42 runs (56 atoms, 16 k-points): 15 to 31 s each on 16 vCPUs, summing to 13 min.", "r²SCAN DFPT permittivity and Born charges with their ground state (14 atoms, 60 k-points): 47 s on 16 vCPUs (AMD EPYC).", "phonopy, phonon spectrum and thermal properties from given force constants (14 atoms): 12 s on 4 vCPUs (Intel Xeon).", "phonopy, phonon density of states from given force constants (14 atoms): 5 s on 4 vCPUs (Intel Xeon).", "phonopy, phonon dispersion from given force constants (14 atoms): 2 s on 4 vCPUs (Intel Xeon).", "Together these used 7.2 vCPU-hours."]}}